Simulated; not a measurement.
{"formula": "NpFeCoP2", "space_group": "I-4m2", "property": "electric field gradients and quadrupole couplings", "method": {"name": "r²SCAN", "program": "dft", "known_error": "In our tests on 74 crystals, none a known magnet or with a U, 83 quadrupole couplings lay typically 10% from the measured ones, but small ones can be far off, and in four salts with nearly degenerate d orbitals Fe's Mössbauer splittings were mostly 1.6 to 3 times too large."}, "notes": ["The gradients are for atoms at rest. Vzz is the tensor's principal value of largest size. A coupling is the size of eQVzz/h, for the isotope's tabulated quadrupole moment Q (Stone, IAEA, INDC(NDS)-0833, 2021).", "Spin–orbit coupling is left out, which can move the gradients at and beside Np. In our tests it moved some heavy elements' by next to nothing, and Bi's in Bi₂Se₃ by over half.", "The gradients are those of the magnetic state, whose order, uneven filling of the orbitals or slight distortion can give a site a gradient or an asymmetry that the structure's symmetry forbids. Where it makes a site's atoms differ, the largest is given. An NQR line leaves out the hyperfine field of that order, which would split it.", "The remaining notes are on the crystal's structure and ground state.", "A partly filled 5f shell has several states in r²SCAN, and a calculation can end in one that is up to 0.1 eV per atom above the lowest, with another gap and another ranking of the magnetic orders. In our tests, r²SCAN's volumes for metals with moments on uranium, plutonium or americium ran from 6% too small to 15% too large.", "The ground state's moments on neptunium are the spins alone, without the orbital moments that spin–orbit coupling brings. The real moments on neptunium, and their order, may be quite different, and in many such metals they vanish.", "DFT can miss strong correlation in the 5f bands of neptunium, so the real states at the Fermi level may be quite different.", "r²SCAN can give a metal moments that are too large, or that the real one lacks, and can choose the wrong order."], "caution": "Some of these results are doubtful; see the notes after them.", "values": {"sites": {"Np": {"Vzz_1e21_V_per_m2": null}, "Fe": {"Vzz_1e21_V_per_m2": -0.59, "asymmetry": 0.87}, "Co": {"Vzz_1e21_V_per_m2": 0.16, "asymmetry": 0.26, "Vzz_axis": "at right angles to c", "isotope": "59Co", "quadrupole_coupling_size_MHz": 1.62, "highest_NQR_line_MHz": 0.344}, "P": {"Vzz_1e21_V_per_m2": 1.68, "asymmetry": 0.78}}}, "structure": {"cell": {"a": 3.676, "c": 10.867}, "sites": [["Np", "2a", 0, 0, 0], ["Fe", "2c", 0, 0.5, 0.25], ["Co", "2d", 0, 0.5, 0.75], ["P", "4e", 0, 0, 0.3572]], "relaxed_in": "r²SCAN", "starting_structure": "a calculated one from the Alexandria database"}, "ground_state": {"method": "r²SCAN", "program": "dft", "energy_above_hull_meV_per_atom": 0, "magnetic_order": "antiferromagnetic"}, "notes_on_the_results": {"notes": ["In 10²¹ V/m², Vzz comes out as −5.95 (asymmetry 0.43) at Np. That isn't given as a value, since the f shell may be partly filled, and this calculation can't be relied on for which of its orbitals are filled.", "By Löwdin's projections, Co's d orbitals hold 8.00 electrons, and dxy + dx²−y² − (dxz + dyz)/2 − dz² is +0.06, with z along the axis of Vzz. These counts move charge from anions to cations, so they compare only between sites with like neighbours, and to about 0.03 electron. A positive imbalance makes Vzz more positive, but uneven p orbitals, which aren't counted, often outweigh it.", "At Fe and P, a coarser mesh of k-points may change the gradient by up to a quarter, or by 0.04 × 10²¹ V/m² where it is small.", "Where the asymmetry is near 1, Vzz's sign and axis say little.", "The remaining notes are on the crystal's structure and ground state.", "In its magnetic order, a distortion strains the crystal by up to 0.2%, which is averaged out in the structure that is given."]}, "run_times": {"this_property": ["r²SCAN single point with electric field gradients, 2 runs (10 atoms, spin-polarised): 5.7 min (1,248 k-points) and 9.0 min (2,720 k-points) on 16 vCPUs (Intel Xeon).", "r²SCAN single point (10 atoms, 600 k-points, spin-polarised): 4.5 min on 16 vCPUs (Intel Xeon).", "Together these used 5.1 vCPU-hours."]}}